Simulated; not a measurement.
{"formula": "PdSe", "space_group": "P4_2/mbc", "property": "point defect", "of": {"defect": "Br on Se's site", "site": ["Se", "16i", 0.1103, 0.823, 0.2245]}, "method": {"name": "HSE06 supercell at one k-point, with the atoms held where r²SCAN left them after a search in PBEsol, and corrected for its size", "program": "VASP 6.6.1, with our DFT code for the band gap and the permittivities, and pydefect 0.10.1 for the correction", "known_error": "Twenty donors' levels were 0.13 eV from measured ones on average, but the eight deeper than 0.1 eV were 0.3 off and the worst 1.2."}, "notes": ["Only the nearest neighbours are listed, so longer bonds may be left out.", "A shallow level's depth isn't the hybrid's own, since the model takes its mass and permittivity from the study in r²SCAN."], "caution": "Some of these results are doubtful; see the notes after them.", "values": {"host_band_gap_eV": 0.92, "stable_charges": [1, 0], "further_charges_may_be_stable": true, "transition_levels": [{"charges": "+1/0", "above_valence_band_eV": 0.91, "below_conduction_band_eV": 0.01, "kind": "shallow donor"}]}, "structure": {"cell": {"a": 11.688, "c": 7.057}, "sites": [["Pd", "8g", 0.1128, 0.6128, 0.25], ["Pd", "8h", 0.0448, 0.1303, 0], ["Pd", "8h", 0.2314, 0.3578, 0], ["Se", "8g", 0.4036, 0.9036, 0.25], ["Se", "16i", 0.1103, 0.823, 0.2245]], "relaxed_in": "r²SCAN", "starting_structure": "a measured one from the Crystallography Open Database"}, "ground_state": {"method": "r²SCAN", "program": "our DFT code", "energy_above_hull_meV_per_atom": 0, "magnetic_order": "none"}, "notes_on_the_results": {"notes": ["Charges from +1 to −1 were calculated, in a supercell of 96 atoms whose images lie 13.7 Å apart. There, at one mean-value k-point, away from Γ, VASP relaxed eleven defect structures with PBEsol, and then, with r²SCAN, the best at each charge that the defect held. A relaxation stops, often at its first step in the second functional, once it is predicted to gain under 4 meV more in the first or 8 meV in the second, and that gain is counted. One that runs out of steps may have up to 50 meV left. The size correction (after Kumagai and Oba) uses a static permittivity of 20 to 21 by axis, from our DFT code's perturbation theory with r²SCAN. That functional gives this crystal a direct gap of only 0.50 eV, so the permittivity is a rough one, from a coarse k-mesh that avoids the points of high symmetry. Of two sites it is on the one that is lowest at a charge of +1, by 0.03 eV in PBEsol. Its other charges were started only there, and on another site its levels may differ.", "VASP then ran HSE06 on two of the defect's structures and on the perfect cell, with the atoms held. Those are the states that were stable in r²SCAN or might become so, and the hybrid hasn't tested any other charge. The valence-band top is the perfect cell's highest level, moved by r²SCAN's step from its k-point to the true top, and the gap of 0.9 eV is HSE06's by our DFT code.", "As the Fermi level rises through the gap, the defect's charge goes from +1 to 0. (+1/0) is shallow: no deeper state of its electron was found, and a hydrogen-like model with a calculated band mass of 0.36 free-electron masses binds it by roughly 0.011 eV. No negative state was found to be stable in the gap.", "Counting from the valence-band top, the study from r²SCAN's energies, in the same gap, has (+1/0) shallow, about 0.011 eV from the conduction-band bottom by a hydrogen-like model.", "At a charge of +1, it has 4 Pd at 2.55 Å, where Se had 4 Pd at 2.46 to 2.49 Å.", "In HSE06 some of the charge is in a band at a charge of 0, so that state is left out.", "This method can miss carriers that trap themselves on low-spin Co in its oxides, so it may miss one on Pd here, and a shallow level may in truth be deep. At a charge of −1 the extra electrons spread widely from each of the search's usual starting structures that settled in PBEsol, whose conduction band lies too low. So four distorted starting structures were relaxed again at a k-point where that band lies 0.17 eV higher. None gave a settled structure with those electrons localised in the gap. A DX centre isn't ruled out.", "These further numbers aren't settled. A state at a charge of 0 isn't counted, since some of the charge is in a band. If it is counted, then by HSE06's own states, at +1 and 0, (+1/0) lies 0.04 eV below the conduction-band bottom. The energy of so spread an electron depends on the cell. At its one k-point, the perfect crystal's lowest empty level lies 0.13 eV above the conduction-band bottom, and the electron gains up to 0.07 eV by exchange with itself.", "Another form of this crystal is 1 meV per atom lower, so this one may be unstable to a distortion that this supercell can't hold.", "The remaining notes are on the crystal's structure and ground state.", "In r²SCAN, a gap as narrow as this crystal's is often half the real one, or less."]}, "run_times": {"this_property": ["Our DFT code, r²SCAN single point (48 atoms, 12 k-points): 3.4 min on 4 vCPUs (AMD EPYC 7R43).", "Our DFT code, HSE06 single point with band energies (48 atoms, 4 k-points, bands at 6 k-points): 9.0 min on 32 vCPUs (AMD EPYC).", "Our DFT code, HSE06 single point (48 atoms, 4 k-points): 3.1 min on 32 vCPUs (AMD EPYC).", "Our DFT code, r²SCAN single point with band energies (48 atoms, 36 k-points, bands at 4 k-points): 2.7 min on 4 vCPUs (Intel Xeon Platinum 8259CL).", "Our DFT code, r²SCAN DFPT permittivity and Born charges with their ground state (48 atoms, 8 k-points): 33 min on 16 vCPUs (AMD EPYC).", "Our DFT code, r²SCAN DFPT Γ-point phonons with their ground state (48 atoms, 8 k-points): 13 min on one H100 GPU.", "pydefect, finite-size charge corrections, 11 runs: 2 s each on 4 vCPUs (AMD EPYC), summing to 22 s.", "Its runs, timed or not, include those on the perfect crystal, and the semilocal search for the defect's structures."]}}